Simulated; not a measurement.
{"formula": "Hf2CoGe", "space_group": "Amm2", "property": "relaxed structure and formation energy", "method": {"name": "r²SCAN", "program": "dft", "known_error": "On magnetic metals in our tests, it missed measured formation enthalpies by 0.08 eV per atom and volumes by 2% on average. Its competing phases and elements may have used any of our builds. Put on one zero, their energies agreed within 0.13 meV per atom in nine of ten, but about one magnetic run in fifty ended in another state."}, "notes": ["A learned potential took the relaxation's first steps, and DFT finished it. No distortion of lower symmetry was looked for, except any that an order of spins or orbitals brings, so the crystal may be unstable against one.", "The values with spin–orbit coupling rest on a further run, with no atom moved and the spins started along c. All the others leave it out.", "The hull is built from a list of measured and predicted phases of these elements, in the same method. Most of those were relaxed by a learned potential and then loosely by DFT, which in a few left the potential's cell as it was.", "In our tests the cohesive energies of 22 transition metals missed by 0.4 eV per atom on average, and a compound carries its elements' errors in proportion.", "The states at the Fermi level are averaged over about 0.1 eV.", "A label such as Hf1 counts that element's sites, in the structure's order.", "The formation energy is relative to hcp Hf, ferromagnetic fcc Co (lower in r²SCAN than its usual form) and diamond Ge.", "Our list of phases has no other structure of this formula, so none was compared.", "r²SCAN puts the magnetic metals Cr, Fe and Co too low in energy beside many of their compounds, so one that has been made can seem unstable, most of all where that element is among its competing phases. In our tests, the formation energies of CoSb, Co₂P, Zr₂Co, HfCo₂, FeGe, FeSi and Cr₃Si lay about 0.1 to 0.2 eV per atom above measured ones, but those of Pt's alloys with Cr or Fe (CrPt₃, FePt, FePt₃ and Fe₃Pt) lay about as far below.", "r²SCAN can give a metal moments that are too large, or that the real one lacks, and can choose the wrong order."], "caution": "Some of these results are doubtful; see the notes after them.", "structure": {"cell": {"a": 3.832, "b": 3.62, "c": 9.961}, "sites": [["Hf", "2a", 0, 0, 0], ["Hf", "2b", 0.5, 0, 0.2894], ["Co", "2a", 0, 0, 0.7353], ["Ge", "2b", 0.5, 0, 0.5719]], "relaxed_in": "r²SCAN", "before_relaxation": {"source": "a calculated one from the Alexandria database", "space_group": "Amm2", "cell": {"a": 3.84, "b": 3.619, "c": 9.965}, "sites": [["Hf", "2a", 0, 0, 0], ["Hf", "2b", 0.5, 0, 0.2909], ["Co", "2a", 0, 0, 0.7362], ["Ge", "2b", 0.5, 0, 0.5738]]}}, "values": {"formation_energy_eV_per_atom": -0.565, "energy_above_hull_meV_per_atom": 46, "cohesive_energy_eV_per_atom": 5.9, "band_gap_eV": 0.0, "states_at_fermi_level_per_eV_per_atom": 0.51, "unenhanced_sommerfeld_coefficient_mJ_per_K2_per_mol_of_atoms": 1.19, "density_g_per_cm3": 11.74, "volume_Å3_per_atom": 17.27, "magnetic_order": "antiferromagnetic", "kind_of_order_is_decided_in_this_method": true, "net_moment_μB_per_formula_unit": 0.0, "formation_energy_with_spin_orbit_eV_per_atom": -0.569, "band_gap_with_spin_orbit_eV": 0.0, "states_at_fermi_level_with_spin_orbit_per_eV_per_atom": 0.51, "dimensions_of_bonding": 3, "is_polar": true, "nearest_neighbours_Å": {"Co–Ge": 2.51, "Hf–Co": 2.64}, "neighbours": {"Hf1": "3 Co (1 at 2.64 and 2 at 2.96 Å), 4 Ge at 2.73 Å and 8 Hf (4 at 3.37, 2 at 3.46 and 2 at 3.62 Å)", "Hf2": "4 Co at 2.69 Å, 3 Ge (1 at 2.81 and 2 at 2.82 Å) and 8 Hf (4 at 3.37, 2 at 3.46 and 2 at 3.62 Å)", "Co": "2 Ge at 2.51 Å and 7 Hf (1 at 2.64, 4 at 2.69 and 2 at 2.96 Å)", "Ge": "2 Co at 2.51 Å and 7 Hf (4 at 2.73, 1 at 2.81 and 2 at 2.82 Å)"}, "shortest_distances_of_other_pairs_Å": {"Co–Co": 3.62, "Ge–Ge": 3.62}, "lowest_mixture_of_other_formulas": [{"formula": "Hf3Ge2", "space_group": "P4/mbm", "share_of_atoms": 0.417, "formation_energy_eV_per_atom": -0.759, "structure_is_from": "the Materials Project"}, {"formula": "HfCo", "space_group": "Pm-3m", "share_of_atoms": 0.333, "formation_energy_eV_per_atom": -0.412, "structure_is_from": "the Materials Project"}, {"formula": "HfCoGe", "space_group": "Pnma", "share_of_atoms": 0.25, "formation_energy_eV_per_atom": -0.63, "structure_is_from": "the Materials Project"}], "energy_above_that_mixture_meV_per_atom": 46}, "notes_on_the_results": {"notes": ["The relaxed crystal is itself among the listed phases, one from Alexandria.", "A non-collinear magnetic order, of which none was calculated, is likely to be lower.", "In its magnetic order, a distortion shifts atoms by up to 0.02 Å, which is averaged out in the structure that is given."]}, "run_times": {"relaxation_and_ground_state": ["The learned potential PET-OMat, first guess at the structure, which DFT may not use (4 atoms): 8 s on 4 vCPUs (AMD EPYC).", "r²SCAN single point, 13 runs: from 8 s (4 atoms, 480 k-points, light settings) to 74 s (8 atoms, 240 k-points, spin-polarised, light settings) on 4 vCPUs, summing to 5.4 min.", "r²SCAN single point, 4 runs: from 15 s (16 atoms, 144 k-points, light settings) to 8.7 min (16 atoms, 1,152 k-points, spin-polarised) on 16 vCPUs, summing to 10 min.", "r²SCAN relaxation, 8 runs: from 11 s (4 atoms, 560 k-points, spin-polarised, 5 steps) to 2.9 min (4 atoms, 3,300 k-points, spin-polarised, 5 steps) on 16 vCPUs, summing to 7.3 min.", "r²SCAN single point with band energies (16 atoms, 1,152 k-points, bands at 227 k-points, spin-polarised): 11 min on 16 vCPUs (Intel Xeon).", "r²SCAN single point with density of states (16 atoms, 75 k-points, 600-point k-mesh for the density of states, spin-polarised): 51 s on 16 vCPUs (AMD EPYC).", "r²SCAN+SOC single point with density of states (16 atoms, 75 k-points, 600-point k-mesh for the density of states): 2.1 min on 16 vCPUs (AMD EPYC).", "Together these used 8.7 vCPU-hours."]}}